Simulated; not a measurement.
{"formula": "Mg3As2", "space_group": "Ia-3", "property": "point defect", "of": {"defect": "Ge on As's site", "site": ["As", "8a", 0, 0, 0]}, "method": {"name": "DD-RSH-CAM supercell at one k-point, with the atoms held where r²SCAN left them after a search in PBEsol, and corrected for its size", "program": "VASP 6.6.1, with our DFT code for the band gap and the permittivities, and pydefect 0.10.1 for the correction", "known_error": "Four deep acceptors' levels were 0.4 to 1.2 eV deeper than measured."}, "notes": ["Each charge's spin was chosen at a k-point that splits degenerate levels, and in PBEsol unless another came close there, so a higher one may be the true one. Only the nearest neighbours are listed, so longer bonds may be left out.", "The remaining notes are on the crystal's structure and ground state.", "The gap in r²SCAN is typically 20 to 30% too narrow, by our tests."], "caution": "Some of these results are doubtful; see the notes after them.", "structure": {"cell": {"a": 12.362}, "sites": [["Mg", "48e", 0.105, 0.1357, 0.6295], ["As", "8a", 0, 0, 0], ["As", "24d", 0.2722, 0, 0.25]], "relaxed_in": "r²SCAN", "starting_structure": "a calculated one from the Materials Project"}, "values": {"host_band_gap_eV": 2.32, "stable_charges": [1, 0, -1], "transition_levels": [{"charges": "+1/0", "above_valence_band_eV": 0.3, "below_conduction_band_eV": 2.02}, {"charges": "0/-1", "above_valence_band_eV": 0.92, "below_conduction_band_eV": 1.41}]}, "ground_state": {"method": "r²SCAN", "program": "our DFT code", "energy_above_hull_meV_per_atom": 0, "magnetic_order": "none"}, "notes_on_the_results": {"notes": ["Charges from +3 to −1 were calculated, in a supercell of 80 atoms whose images lie 12.4 Å apart. There, at one mean-value k-point, away from Γ, VASP relaxed 15 defect structures with PBEsol, and then, with r²SCAN, the best at each charge that the defect held. A relaxation stops, often at its first step in the second functional, once it is predicted to gain under 4 meV more in the first or 8 meV in the second, and that gain is counted. One that runs out of steps may have up to 50 meV left. The size correction (after Kumagai and Oba) uses a static permittivity of 11.7. Of two sites it is on the one that is lowest at a charge of −1, by 0.04 eV in PBEsol. Its other charges were started only there, and on another site its levels may differ.", "VASP then ran DD-RSH-CAM on five of the defect's structures and on the perfect cell, with the atoms held. Those are the states that were stable in r²SCAN or might become so, and the hybrid hasn't tested any other charge. The valence-band top is the perfect cell's highest level, moved by r²SCAN's step from its k-point to the true top, and the gap of 2.3 eV is DD-RSH-CAM's by our DFT code. DD-RSH-CAM's share of exact exchange falls from 100% at short range to 14% at long range, which is the inverse of the crystal's electronic permittivity, and is half way between at 0.4 Å.", "As the Fermi level rises through the gap, the defect's charge goes from +1 to 0, then −1. (+1/0) lies 0.30 eV above the valence-band top and 2.02 eV below the conduction-band bottom. (0/−1) lies 0.92 eV above the valence-band top and 1.41 eV below the conduction-band bottom.", "Counting from the valence-band top, the study from r²SCAN's energies, in HSE06's gap of 2.1 eV, has (+1/0) unsettled at 0.24 eV; (0/−1) at 0.83 eV. That puts (0/−1) 1.22 eV below HSE06's conduction-band bottom. That study's energy at a charge of 0 isn't plain r²SCAN's, whose self-interaction tends to spread a carrier. The trapped hole's energy is taken from its orbital, as calculated in the same structure without that carrier.", "At a charge of −1, it has 6 Mg at 2.61 Å, where As had 6 Mg at 2.66 Å. At a charge of 0, with one unpaired electron and 72% of the atoms' spin on one Ge, it has 6 Mg at 2.69 Å, where As had 6 Mg at 2.66 Å. At a charge of +1, with two unpaired electrons and 41% of the atoms' spin on one Ge, it has 6 Mg at 2.71 Å, where As had 6 Mg at 2.66 Å.", "With self-interaction taken out, the study in r²SCAN traps a hole 0.83 eV from the valence-band top, at a charge of 0. Methods can differ by half an eV or more on such a carrier, even on one structure."]}, "run_times": {"this_property": ["Our DFT code, r²SCAN DFPT permittivity and Born charges with their ground state (40 atoms, 3×3×3 k-mesh, further k-points of its own for the field's response): 42 s on 16 vCPUs (AMD EPYC).", "Our DFT code, RPA@r²SCAN dielectric matrix at one q-point with its ground state (40 atoms, 1 k-point, 3,941 empty bands, 100 eV screening cutoff): 6.7 min on 16 vCPUs (Intel Xeon).", "Our DFT code, DD-RSH-CAM single point (40 atoms, 2×2×2 k-mesh): 2.0 min on 32 vCPUs (Intel Xeon).", "Our DFT code, r²SCAN single point (40 atoms, 3×3×3 k-mesh): 24 s on 4 vCPUs (Intel Xeon).", "Our DFT code, HSE06 single point (40 atoms, 2×2×2 k-mesh): 64 s on 32 vCPUs (Intel Xeon).", "Our DFT code, r²SCAN single point with band energies (40 atoms, 3×3×3 k-mesh, bands at 4 k-points): 10 s on 16 vCPUs (Intel Xeon).", "Our DFT code, r²SCAN DFPT Γ-point phonons, permittivity and Born charges with their ground state (40 atoms, 3×3×3 k-mesh, further k-points of its own for the field's response): 2.6 min on 16 vCPUs (AMD EPYC).", "pydefect, finite-size charge corrections, 27 runs: 2 to 4 s each on 4 vCPUs, summing to 68 s.", "Its runs, timed or not, include those on the perfect crystal, and the semilocal search for the defect's structures."]}}